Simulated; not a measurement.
{"formula": "CeEuP2", "space_group": "R-3m", "property": "Mössbauer parameters", "of": {"nucleus": "151Eu"}, "method": {"name": "r²SCAN+rVV10", "program": "dft", "known_error": "In our tests its isomer shifts missed 26 measured ones by 1.3 mm/s on average, of a range of 14."}, "notes": ["The parameters are for atoms at rest. Velocities are for the γ ray of 21.54 keV. The coupling is eQVzz, for the ground level's tabulated quadrupole moment Q of +903 mb (Stone, IAEA, INDC(NDS)-0833, 2021).", "The isomer shift is against EuF₃, from the density at the nucleus by a straight line that is fitted to the measured shifts of 26 sites. It spreads the shifts of Eu(II) about half as widely again as they are measured. For Eu(III) it has held only in oxides and a fluoride. Beside Cl and Br, r²SCAN left that ion partly divalent, and its shift 4 mm/s too low. We haven't compared this nucleus's calculated couplings with measured ones.", "Spin–orbit coupling is left out, which can move the gradients at and beside Ce and Eu. In our tests it moved some heavy elements' by next to nothing, and Bi's in Bi₂Se₃ by over half.", "The gradients are those of the magnetic state, whose order, uneven filling of the orbitals or slight distortion can give a site a gradient or an asymmetry that the structure's symmetry forbids.", "In a metal, Eu that is really trivalent or of intermediate valence can come out too nearly divalent, with a shift that is several mm/s too low.", "The remaining notes are on the crystal's structure and ground state.", "r²SCAN leaves the 4f electron of trivalent Ce at the Fermi level, which can make an insulator a metal. A partly filled 4f shell has several states in r²SCAN, and a calculation can end in one that is up to 0.1 eV per atom above the lowest. r²SCAN can make the volume of a compound of divalent Eu 5% too small.", "r²SCAN+rVV10 can give a metal moments that are too large, or that the real one lacks, and can choose the wrong order."], "caution": "The crystal's structure or ground state is in some doubt; see the notes after the results.", "values": {"sites": {"Eu": {"isomer_shift_mm_per_s": -6.6, "quadrupole_coupling_mm_per_s": -0.82, "Vzz_1e21_V_per_m2": -0.65, "asymmetry": 0, "Vzz_axis": "along c"}}}, "structure": {"cell": {"a": 4.14, "c": 20.258}, "sites": [["Ce", "3a", 0, 0, 0], ["Eu", "3b", 0, 0, 0.5], ["P", "6c", 0, 0, 0.2546]], "relaxed_in": "r²SCAN+rVV10", "starting_structure": "a calculated one from the Alexandria database"}, "ground_state": {"method": "r²SCAN+rVV10", "program": "dft", "energy_above_hull_meV_per_atom": 0, "magnetic_order": "ferromagnetic", "kind_of_order_is_decided_in_this_method": false}, "notes_on_the_results": {"notes": ["No hyperfine field is given, since in our tests at Eu and Gd its contact part was 3 to 8 times the whole measured field.", "The remaining notes are on the crystal's structure and ground state.", "The magnetic order is undecided, since the lowest states are too close to rank with confidence.", "r²SCAN puts europium's filled 4f states too high, which often closes a gap, and then makes its magnetic order unreliable. In that functional the crystal's electrons nearly fill whole bands, so the real one may well be a semiconductor."]}, "run_times": {"this_property": ["r²SCAN+rVV10 single point with electric field gradients, 2 runs (4 atoms, spin-polarised): 5.4 min (10,976 k-points) and 9.0 min (4,000 k-points) on 16 vCPUs (Intel Xeon)."]}}